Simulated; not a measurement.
{"material": "InNbS2", "space_group": "P-6m2 (187)", "method": "Plane-wave PAW DFT in our DFT code, on a perfect, fully ordered crystal, which may really be disordered, or stable only at another pressure or temperature. The main method, r²SCAN, relaxed it at 0 K within its space group, and searched its primitive cell for a lower electronic or magnetic state. Its Fermi surface is in r²SCAN, PBEsol, LAK (the meta-GGA of Lebeda, Aschebrock and Kümmel), HSE06 and r²SCAN with spin–orbit coupling, all from that structure and any moments, with no further search. Spin–orbit coupling is left out unless it's named. The interpolated bands were cut into sheets at a row of energies, for a thermal mean at 295 K, and Chambers's formula was summed over the electrons' semiclassical orbits on them, without magnetic breakdown. Except in any section on phonons, the scattering isn't calculated. Every state is assumed to have either the same mean free path λ or the same relaxation time, whose size then cancels from the weak-field Hall coefficient.", "definitions": "The Hall tensor R is that of E = (R B) × J, and is negative for electrons. Its mean is a third of its trace. The Hall density is 1/|eR|, from that mean, and counts the carriers only for a single round pocket. ρλ is the resistivity times an equal path, and its mean is that of the mean conductivity. The Hall mobility is the size of the mean R over the mean resistivity, so in an anisotropic metal it mixes directions. It's left out where the anisotropy is extreme, or puts it above the mobility for every choice of axes. The ballistic conductance is per area of the named plane. x lies along a, y in the plane of a and b, and z at right angles to both.", "tests": "Our tests, as shares of a Hall tensor's largest component (or of 0.5e-10 m³/C, if that is more), for assumed scattering: in the main method, finer meshes and sheets moved about 4,000 metals' tensors at 0 K by a median 0.3%, about one in 100 by over 10%, and the worst by 56%. Our own sum over the triangles stands in for the orbits where the usual sheets failed, where ρλ differs over tenfold between directions, or where the tensors at 0 and 295 K lie very far apart. In PBEsol, VASP with BoltzTraP2 repeated 131 cells of up to 8 atoms within a median 2.5% for equal paths and 5% for equal times, though a tenth were over about 20% off, and the worst 73%. The finer settings moved the mean transverse magnetoresistance at 100 T nm by a median 0.3% of itself and up to 20%, where it's over 0.001%. HSE06's k-mesh is twice as coarse as the others', and neither it nor the phonons' meshes were tested.", "lab_check": "Our Hall coefficients missed their lab check, which was fixed beforehand for equal paths. In 15 nonmagnetic compounds at room temperature, two of them silicides and none an aluminide, the main method's differed from the measured ones by a median 59%, with one sign wrong, and 5 of 14 elements' signs were wrong too. For equal times the compounds' differed by 57%, with no sign wrong. With the phonons' own scattering they differed by 39%, with no sign wrong, in the 14 that gave a value. Most of the measurements are of films or were read off figures, and three doubtful ones were left out. Other studies of three of our worst misses, which we looked for only afterwards, differ from those used by up to tenfold and lie nearer to ours, so these figures may overstate our errors up to twofold.", "doubts": ["Some of these results are doubtful; see the notes after them."], "with_the_phonons'_scattering": {"method": "The linearised Boltzmann equation was solved at 295 K, at each functional's own 0 K lattice and without spin–orbit coupling, with harmonic phonons and their couplings from density-functional perturbation theory. It leaves out thermal expansion, anharmonicity, defects and all other scattering. The mean free path is ρλ over the resistivity, averaged over three axes.", "by_method": {"r²SCAN": {"Hall_coefficient_1e-10_m3_C": {"field along a": 9.94, "field along c": 6.53, "mean": 8.81}, "resistivity_uohm_cm": {"along a": 65.1, "along c": 65.7, "mean": 65.3}, "mean_free_path_nm": 4.22, "Hall_mobility_cm2_V_s": 13.0, "cell_lengths_A": [3.325, 3.325, 8.714]}, "PBEsol": {"Hall_coefficient_1e-10_m3_C": {"field along a": 11.3, "field along c": 9.26, "mean": 10.6}, "resistivity_uohm_cm": {"along a": 54.7, "along c": 50.3, "mean": 53.2}, "mean_free_path_nm": 5.49, "Hall_mobility_cm2_V_s": 20.0, "cell_lengths_A": [3.279, 3.279, 8.633]}, "RPBE": {"Hall_coefficient_1e-10_m3_C": {"field along a": 5.15, "field along c": 0.516, "mean": 3.6}, "resistivity_uohm_cm": {"along a": 50.7, "along c": 71.0, "mean": 56.0}, "mean_free_path_nm": 4.11, "Hall_mobility_cm2_V_s": 6.4, "cell_lengths_A": [3.377, 3.377, 9.023]}}, "the_resistivity's_lab_check": "This method missed its lab check. At room temperature the main method differed from the measured phonon-limited resistivities of 10 compounds by a factor of 1.6 on average (7 too low). Studies of one compound can differ by 70%. It differed from 16 less certain values, most of which include defects' resistance, by a factor of 1.9 on average (15 too low)."}, "Hall_coefficient_at_295_K_for_assumed_scattering_1e-10_m3_C": {"r²SCAN": {"equal_mean_free_paths": {"field along a": 1.09, "field along c": 2.05, "mean": 1.41}, "equal_relaxation_times": {"field along a": 1.79, "field along c": 0.431, "mean": 1.34}}, "PBEsol": {"equal_mean_free_paths": {"field along a": 1.82, "field along c": 2.16, "mean": 1.94}, "equal_relaxation_times": {"field along a": 2.84, "field along c": 1.97, "mean": 2.55}}, "LAK": {"equal_mean_free_paths": {"field along a": 1.16, "field along c": 2.58, "mean": 1.63}, "equal_relaxation_times": {"field along a": 0.806, "field along c": 0.081, "mean": 0.565}}, "HSE06": {"equal_mean_free_paths": {"field along a": 3.77, "field along c": 2.17, "mean": 3.24}, "equal_relaxation_times": {"field along a": 2.64, "field along c": 1.33, "mean": 2.21}}, "r²SCAN with spin–orbit coupling": {"equal_mean_free_paths": {"field along a": 1.4, "field along c": 2.27, "mean": 1.69}, "equal_relaxation_times": {"field along a": 1.98, "field along c": 1.27, "mean": 1.75}}}, "its_mean_for_equal_paths": {"sign": "All 5 methods with a value have it positive, though they share that assumption.", "range_across_methods_1e-10_m3_C": 1.83, "as_percent_of_their_mean_size": 92.0}, "from_that_mean": {"r²SCAN": {"sign": "as of holes", "Hall_density_1e22_per_cm3": 4.43, "Hall_density_per_atom": 0.924, "Hall_mobility_for_each_nm_of_path_cm2_V_s": 0.543}, "PBEsol": {"sign": "as of holes", "Hall_density_1e22_per_cm3": 3.22, "Hall_density_per_atom": 0.672, "Hall_mobility_for_each_nm_of_path_cm2_V_s": 0.737}, "LAK": {"sign": "as of holes", "Hall_density_1e22_per_cm3": 3.82, "Hall_density_per_atom": 0.797, "Hall_mobility_for_each_nm_of_path_cm2_V_s": 0.643}, "HSE06": {"sign": "as of holes", "Hall_density_1e22_per_cm3": 1.93, "Hall_density_per_atom": 0.402, "Hall_mobility_for_each_nm_of_path_cm2_V_s": 1.29}, "r²SCAN with spin–orbit coupling": {"sign": "as of holes", "Hall_density_1e22_per_cm3": 3.69, "Hall_density_per_atom": 0.769, "Hall_mobility_for_each_nm_of_path_cm2_V_s": 0.655}}, "by_band_in_r²SCAN_for_equal_paths": {"about": "The bands near the Fermi level, upwards in energy, but for those with next to no part. Two that a screw axis sticks together on a face of the zone count as one.", "bands": [{"percent_of_the_conductivity": 0.0, "part_of_the_mean_Hall_coefficient_1e-10_m3_C": 0.039}, {"percent_of_the_conductivity": 46.1, "part_of_the_mean_Hall_coefficient_1e-10_m3_C": 8.13}, {"percent_of_the_conductivity": 53.9, "part_of_the_mean_Hall_coefficient_1e-10_m3_C": -6.76}]}, "magnetoresistance": {"about": "The rise of the resistivity in a field, in % and to no finer than 0.001, for equal paths. It depends only on the field times the path. A mean is over fields and currents along x, y and z. These values have no lab check.", "transverse_mean": {"r²SCAN": {"100 T nm": 1.3, "1000 T nm": 41.0}, "PBEsol": {"100 T nm": 1.3, "1000 T nm": 42.0}, "LAK": {"100 T nm": 1.3, "1000 T nm": 39.0}, "HSE06": {"100 T nm": 1.4, "1000 T nm": 39.0}, "r²SCAN with spin–orbit coupling": {"100 T nm": 1.3, "1000 T nm": 41.0}}, "longitudinal_mean": {"r²SCAN": {"100 T nm": 0.39, "1000 T nm": 8.0}, "PBEsol": {"100 T nm": 0.39, "1000 T nm": 7.9}, "LAK": {"100 T nm": 0.4, "1000 T nm": 8.0}, "HSE06": {"100 T nm": 0.41, "1000 T nm": 8.0}, "r²SCAN with spin–orbit coupling": {"100 T nm": 0.37, "1000 T nm": 7.8}}, "in_r²SCAN_at_100_T_nm": {"field along x": {"current along x": 0.37, "current along y": 0.95, "current along z": 0.77}, "field along y": {"current along x": 0.94, "current along y": 0.38, "current along z": 0.77}, "field along z": {"current along x": 2.2, "current along y": 2.2, "current along z": 0.41}}}, "Fermi_surface": {"r²SCAN": {"rho_lambda_1e-16_ohm_m2": {"along a": 22.5, "along c": 37.6, "mean": 26.0}, "mean_speed_1e5_m_s": 5.22, "ballistic_conductance_1e15_S_m2": {"(0001)": 0.21, "(10-10)": 0.31, "(11-20)": 0.304, "(10-11)": 0.312}}, "PBEsol": {"rho_lambda_1e-16_ohm_m2": {"along a": 23.1, "along c": 36.1, "mean": 26.3}, "mean_speed_1e5_m_s": 5.05, "ballistic_conductance_1e15_S_m2": {"(0001)": 0.214, "(10-10)": 0.303, "(11-20)": 0.298, "(10-11)": 0.305}}, "LAK": {"rho_lambda_1e-16_ohm_m2": {"along a": 21.2, "along c": 41.5, "mean": 25.4}, "mean_speed_1e5_m_s": 5.15, "ballistic_conductance_1e15_S_m2": {"(0001)": 0.197, "(10-10)": 0.326, "(11-20)": 0.318, "(10-11)": 0.324}}, "HSE06": {"rho_lambda_1e-16_ohm_m2": {"along a": 20.8, "along c": 43.7, "mean": 25.2}, "mean_speed_1e5_m_s": 5.92, "ballistic_conductance_1e15_S_m2": {"(0001)": 0.188, "(10-10)": 0.33, "(11-20)": 0.324, "(10-11)": 0.328}}, "r²SCAN with spin–orbit coupling": {"rho_lambda_1e-16_ohm_m2": {"along a": 22.2, "along c": 38.2, "mean": 25.8}, "mean_speed_1e5_m_s": 5.22, "ballistic_conductance_1e15_S_m2": {"(0001)": 0.206, "(10-10)": 0.313, "(11-20)": 0.307, "(10-11)": 0.314}}}, "at_0_K": {"Hall_coefficient_1e-10_m3_C": {"r²SCAN": {"equal_mean_free_paths": {"field along a": 1.85, "field along c": 0.947, "mean": 1.55}, "equal_relaxation_times": {"field along a": 1.98, "field along c": 0.345, "mean": 1.44}}}, "largest_change_of_a_component_with_finer_meshes_and_sheets_in_r²SCAN": {"equal_mean_free_paths": {"1e-10_m3_C": 0.002, "percent_of_the_largest_component": 0.1}, "equal_relaxation_times": {"1e-10_m3_C": 0.012, "percent_of_the_largest_component": 0.6}}}, "copper_calculated_likewise": {"Hall_coefficient_at_295_K_1e-10_m3_C": {"with_the_phonons'_scattering": {"r²SCAN": -0.399, "PBEsol": -0.389, "RPBE": -0.477}, "equal_mean_free_paths": {"r²SCAN": -0.357, "PBEsol": -0.358, "LAK": -0.35, "HSE06": -0.375}, "equal_relaxation_times": {"r²SCAN": -0.452, "PBEsol": -0.453, "LAK": -0.444, "HSE06": -0.472}}, "transverse_magnetoresistance_at_100_T_nm_percent": {"r²SCAN": 0.027, "PBEsol": 0.027, "LAK": 0.027, "HSE06": 0.028}}, "structure_in_r²SCAN": {"conventional_cell": {"lengths_A": [3.3246, 3.3246, 8.7142], "angles_deg": [90.0, 90.0, 120.0]}, "primitive_vectors_A": [[3.3246, 0.0, 0.0], [-1.6623, 2.8792, 0.0], [0.0, 0.0, 8.7142]], "fractional_sites": [["In", 0.0, 0.0, 0.0], ["Nb", 0.3333, 0.6667, 0.5], ["S", 0.0, 0.0, 0.3212], ["S", 0.0, 0.0, 0.6788]]}, "notes_on_the_results": {"doubts": ["In r²SCAN its bands' parts of the mean Hall coefficient for equal paths nearly cancel, so unequal scattering could change even its sign."]}, "run_times": ["r²SCAN relaxation of the crystal, with a search for lower electronic states, in our DFT code (4 atoms): 95 s on 32 vCPUs (Intel Xeon).", "r²SCAN Fermi sheets at 295 K, with their orbits in a magnetic field, in our DFT code (4 atoms): 185 s on 16 vCPUs (AMD EPYC).", "r²SCAN Fermi sheets at 0 K, with their orbits in a magnetic field, in our DFT code, 2 runs (4 atoms): 15 to 63 s each on 16 vCPUs (Intel Xeon).", "PBEsol Fermi sheets at 295 K, with their orbits in a magnetic field, in our DFT code (4 atoms): 57 s on 16 vCPUs (AMD EPYC).", "LAK Fermi sheets at 295 K, with their orbits in a magnetic field, in our DFT code (4 atoms): 191 s on 16 vCPUs (Intel Xeon).", "HSE06 Fermi sheets at 295 K, with their orbits in a magnetic field, in our DFT code (4 atoms): 121 s on 16 vCPUs (Intel Xeon).", "r²SCAN with spin–orbit coupling Fermi sheets at 295 K, with their orbits in a magnetic field, in our DFT code (4 atoms): 184 s on 16 vCPUs (AMD EPYC).", "r²SCAN phonons and their Hall coefficient, in our DFT code (4 atoms): 377 s on 32 vCPUs (AMD EPYC).", "PBEsol relaxation of the crystal, with a search for lower electronic states, in our DFT code (4 atoms): 28 s on 32 vCPUs (AMD EPYC).", "PBEsol phonons and their Hall coefficient, in our DFT code (4 atoms): 527 s on 32 vCPUs (Intel Xeon).", "RPBE relaxation of the crystal, with a search for lower electronic states, in our DFT code (4 atoms): 67 s on 32 vCPUs (Intel Xeon).", "RPBE phonons and their Hall coefficient, in our DFT code (4 atoms): 365 s on 32 vCPUs (AMD EPYC 9755)."]}